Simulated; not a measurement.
{"formula": "C18H10N2O2S2", "space_group": "Cc", "property": "relaxed structure and formation energy", "method": {"name": "r²SCAN+rVV10", "program": "dft", "known_error": "On molecular and organic crystals with hydrogen in our tests, none with a Hubbard U, it put 14 formation energies 0.1 eV per atom below their measured enthalpies, and made volumes 5% too small, on average. Its competing phases and elements may have used any of our builds. Put on one zero, their energies agreed within 0.13 meV per atom in nine of ten, but about one magnetic run in fifty ended in another state."}, "notes": ["The hull is built from a list of measured and predicted phases of these elements, in the same method. Most of those were relaxed by a learned potential and then loosely by DFT, which in a few left the potential's cell as it was.", "The formation energy leaves out zero-point energy, which matters with so much hydrogen.", "The cohesive energy is relative to free atoms, and not to free molecules.", "An organic compound can lie far above the hull and still keep, since its bonds change only over high barriers.", "The groups are judged by their atoms' distances, and leave out bonds to metals.", "A label such as C1 counts that element's sites, in the structure's order.", "The formation energy is relative to graphite, H₂ molecules, O₂ molecules, N₂ molecules and orthorhombic S₈.", "Our list of phases has no other structure of this formula, so none was compared."], "caution": "Some of these results are doubtful; see the notes after them.", "values": {"formation_energy_eV_per_atom": -0.08, "energy_above_hull_meV_per_atom": 210, "cohesive_energy_eV_per_atom": 5.48, "band_gap_eV": 1.84, "gap_is_direct": false, "least_direct_gap_eV": 1.85, "density_g_per_cm3": 1.69, "volume_Å3_per_atom": 10.15, "magnetic_order": "none", "covalent_groups_of_non_metals_per_formula_unit": {"C18H10N2O2S2": 1}, "dimensions_of_bonding": 0, "is_polar": true, "nearest_neighbours_Å": {"C–H": 1.08, "C–O": 1.22, "C–N": 1.34, "C–C": 1.39, "C–S": 1.74}, "neighbours": {"C1, C4, C13, C15 and C16": "3 C at 1.39 to 1.50 Å", "C2 and C12": "2 C at 1.39 to 1.41 Å (120° apart) and 1 S at 1.74 Å", "C3 and C14": "1 H at 1.08 to 1.09 Å, 1 N at 1.34 Å and 1 C at 1.39 Å (N–C–C 124°)", "C5, C6, C8, C9, C11 and C17": "1 H at 1.08 Å and 2 C at 1.39 to 1.40 Å (C–C–C 119 to 122°)", "C7": "2 H at 1.09 Å (111° apart), 1 N at 1.47 Å and 1 C at 1.50 Å (N–C–C 111°)", "C10 and C18": "1 O at 1.22 to 1.23 Å, 1 N at 1.40 to 1.41 Å and 1 C at 1.46 Å", "H1, H2, H3, H4, H5, H6, H7, H8, H9 and H10": "1 C at 1.08 to 1.09 Å", "O1 and O2": "1 C at 1.22 to 1.23 Å", "N1": "3 C (1 at 1.40, 1 at 1.41 and 1 at 1.47 Å)", "N2": "2 C at 1.34 Å (117° apart)", "S1 and S2": "1 C at 1.74 Å and 1 S at 2.09 Å (C–S–S 95 to 96°)"}, "lowest_mixture_of_other_formulas": [{"formula": "C", "share_of_atoms": 0.52}, {"formula": "(NH4)2CO3·H2O", "space_group": "Pnma", "share_of_atoms": 0.167, "formation_energy_eV_per_atom": -0.855, "structure_is_from": "OQMD"}, {"formula": "(NH4)2S5", "space_group": "P2_1/c", "share_of_atoms": 0.147, "formation_energy_eV_per_atom": -0.3, "structure_is_from": "the Materials Project"}, {"formula": "(NH4)2S", "space_group": "Fm-3m", "share_of_atoms": 0.108, "formation_energy_eV_per_atom": -0.377, "structure_is_from": "OQMD"}, {"formula": "H2O", "space_group": "R-3", "share_of_atoms": 0.059, "formation_energy_eV_per_atom": -1.067, "structure_is_from": "the Materials Project"}], "energy_above_that_mixture_meV_per_atom": 210}, "structure": {"cell": {"a": 7.976, "b": 24.107, "c": 7.188, "beta": 92.46}, "sites": [["C", "4a", 0, 0.0054, 0], ["C", "4a", 0.0271, 0.0958, 0.5072], ["C", "4a", 0.0376, 0.3046, 0.2551], ["C", "4a", 0.1693, 0.0097, 0.0628], ["C", "4a", 0.1619, 0.4929, 0.8733], ["C", "4a", 0.1954, 0.0911, 0.566], ["C", "4a", 0.2055, 0.1654, 0.1025], ["C", "4a", 0.2083, 0.2186, 0.8001], ["C", "4a", 0.2323, 0.4548, 0.3999], ["C", "4a", 0.2421, 0.0645, 0.095], ["C", "4a", 0.2636, 0.0383, 0.5923], ["C", "4a", 0.2616, 0.4463, 0.9078], ["C", "4a", 0.2944, 0.1878, 0.9379], ["C", "4a", 0.2937, 0.2352, 0.6447], ["C", "4a", 0.3988, 0.4478, 0.4623], ["C", "4a", 0.4299, 0.4521, 0.9719], ["C", "4a", 0.464, 0.1773, 0.9158], ["C", "4a", 0.469, 0.3925, 0.4904], ["H", "4a", 0.0375, 0.3452, 0.5211], ["H", "4a", 0.0329, 0.4877, 0.8244], ["H", "4a", 0.0776, 0.2293, 0.8155], ["H", "4a", 0.1006, 0.1923, 0.1329], ["H", "4a", 0.1698, 0.3129, 0.2365], ["H", "4a", 0.1562, 0.4182, 0.373], ["H", "4a", 0.2308, 0.2595, 0.5356], ["H", "4a", 0.2731, 0.1274, 0.5893], ["H", "4a", 0.2922, 0.1615, 0.2232], ["H", "4a", 0.3948, 0.0345, 0.6357], ["O", "4a", 0.3889, 0.072, 0.1484], ["O", "4a", 0.391, 0.3497, 0.4559], ["N", "4a", 0.1355, 0.1099, 0.0634], ["N", "4a", 0.4547, 0.2231, 0.6189], ["S", "4a", 0.1937, 0.3784, 0.878], ["S", "4a", 0.4205, 0.3422, 0.9685]], "relaxed_in": "r²SCAN+rVV10", "before_relaxation": {"source": "a measured one from the Crystallography Open Database", "space_group": "Cc", "cell": {"a": 8.056, "b": 24.364, "c": 7.295, "beta": 92.17}, "sites": [["C", "4a", 0, 0.0051, 0], ["C", "4a", 0.0259, 0.095, 0.5083], ["C", "4a", 0.036, 0.3053, 0.2592], ["C", "4a", 0.1672, 0.0094, 0.0638], ["C", "4a", 0.1673, 0.4931, 0.8705], ["C", "4a", 0.1915, 0.0903, 0.5683], ["C", "4a", 0.2056, 0.164, 0.1015], ["C", "4a", 0.2114, 0.2182, 0.8057], ["C", "4a", 0.2369, 0.4552, 0.3976], ["C", "4a", 0.2398, 0.0638, 0.0959], ["C", "4a", 0.2594, 0.0381, 0.5948], ["C", "4a", 0.264, 0.4469, 0.9069], ["C", "4a", 0.2951, 0.1866, 0.9398], ["C", "4a", 0.2969, 0.2354, 0.655], ["C", "4a", 0.4006, 0.4483, 0.461], ["C", "4a", 0.4303, 0.4526, 0.972], ["C", "4a", 0.4621, 0.1757, 0.9163], ["C", "4a", 0.471, 0.3935, 0.4886], ["H", "4a", 0.025, 0.3444, 0.5063], ["H", "4a", 0.0551, 0.4894, 0.8275], ["H", "4a", 0.098, 0.2278, 0.8178], ["H", "4a", 0.1146, 0.1893, 0.1323], ["H", "4a", 0.1502, 0.3133, 0.245], ["H", "4a", 0.1707, 0.4236, 0.3721], ["H", "4a", 0.239, 0.257, 0.5652], ["H", "4a", 0.2571, 0.1222, 0.5909], ["H", "4a", 0.2839, 0.1619, 0.2092], ["H", "4a", 0.3725, 0.035, 0.6354], ["O", "4a", 0.3839, 0.0709, 0.1501], ["O", "4a", 0.3949, 0.3512, 0.4541], ["N", "4a", 0.1359, 0.109, 0.0625], ["N", "4a", 0.4567, 0.2232, 0.6276], ["S", "4a", 0.1965, 0.3794, 0.8781], ["S", "4a", 0.4198, 0.3434, 0.9698]]}}, "measured": ["Measured at 150 K: a = 8.056 Å, b = 24.364 Å, c = 7.295 Å and β = 92.17° (Li et al., Inorganic chemistry, 2014; COD 4338229). The relaxed volume is 3.5% smaller. In the measured cell, the relaxed fractional coordinates put every atom but H within 0.07 Å of its measured place, and every H within 0.23 Å. A measured place of H is often rough, above all where it was found with X-rays, which hardly see H and put it too near the atom that it is bonded to."], "notes_on_the_results": {"notes": ["DFT reaches this structure both by itself and after a learned potential has taken the relaxation's first steps. No distortion of lower symmetry was looked for, except any that an order of spins or orbitals brings, so the crystal may be unstable against one.", "The strongest bonds, judged by their lengths, form separate C₁₈H₁₀O₂N₂S₂ groups, and the shortest contact between those is H–H at 2.05 Å. Between atoms other than H it is C–O at 3.08 Å.", "No moments survive from a start with parallel spins.", "The band gap is indirect, from the zone-boundary point k = (0.5, 0.5, 0) to Γ. The least direct gap lies at the zone-boundary point k = (0, 1, 0). Here k is in the reciprocal axes of the conventional cell.", "In our tests on crystals of molecules, so narrow a gap in r²SCAN+rVV10 was typically 25 to 40% narrower than HSE06's, which may itself be too narrow."]}, "run_times": {"relaxation_and_ground_state": ["The learned potential PET-MAD, first guess at the structure, which DFT may not use (68 atoms): 47 s on 4 vCPUs (Intel Xeon).", "r²SCAN+rVV10 single point, 2 runs (68 atoms, 12 k-points, spin-polarised): 25 to 26 s each on 16 vCPUs (Intel Xeon).", "r²SCAN+rVV10 relaxation, 5 runs (68 atoms): from 20 s (15 k-points, 2 steps) to 2.0 min (12 k-points, 14 steps) on 16 vCPUs (Intel Xeon), summing to 4.6 min.", "r²SCAN+rVV10 single point with band energies, 2 runs (68 atoms, 15 k-points): 37 s (bands at 31 k-points) and 1.8 min (bands at 51 k-points) on 16 vCPUs (Intel Xeon).", "Together these used 2.1 vCPU-hours."]}}